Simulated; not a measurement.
{"formula": "Na(H2SeO3)(HSeO3)", "space_group": "Pc", "property": "effective masses", "method": {"name": "r²SCAN without spin–orbit coupling or phonons, as the bare bands' conductivity masses, averaged over each edge's carriers at 300 K", "program": "The DFT code and BoltzTraP2 26.3.1", "known_error": "We have no test on bands as narrow as its holes', whose masses depend strongly on the functional, and whose real carriers often hop as small polarons, while in our tests the electrons' masses of 12 semiconductors were 8% off HSE06's."}, "notes": ["The layers lie in the ab plane.", "A carrier's mass is the harmonic mean over directions.", "The distance to the next band is the least at one k-point, among the states within 0.1 eV of the edge.", "Values are capped at 50 mₑ. A heavier mass is only rough, and the interpolation's noise can make it far too light.", "Coordinates of k are in the reciprocal axes of the conventional cell.", "The remaining notes are on the crystal's structure and ground state.", "The gap in r²SCAN is typically 20 to 30% too narrow, by our tests."], "caution": "The crystal's structure or ground state is in some doubt; see the notes after the results.", "values": {"electron_mass_mₑ": 2.4, "electron_masses_by_direction_mₑ": {"at 4° from a": 0.97, "at 4° from the normal to the ab plane": 7.8, "along b": 14}, "electron_mass_within_layers_mₑ": 1.8, "electron_density_of_states_mass_mₑ": 4.9, "effective_density_of_conduction_states_at_300_K_per_cm3": 2.7e+20, "conduction_bottom_at": "near k = (0.5, 0.21, 0)", "distance_to_the_next_conduction_band_eV": 0.0, "hole_mass_mₑ": 7.6, "hole_masses_by_direction_mₑ": {"along b": 3.5, "at 8° from c": 11, "at 8° from the normal to the bc plane": "over 50"}, "hole_mass_within_layers_mₑ": 6.6, "hole_density_of_states_mass_mₑ": 7.9, "effective_density_of_valence_states_at_300_K_per_cm3": 5.5e+20, "valence_top_at": "Γ", "distance_to_the_next_valence_band_eV": 0.0}, "structure": {"cell": {"a": 5.544, "b": 7.912, "c": 14.648, "beta": 110.62}, "sites": [["Na", "2a", 0, 0.06, 0], ["Na", "2a", 0.0547, 0.373, 0.4868], ["H", "2a", 0.0317, 0.399, 0.1222], ["H", "2a", 0.0447, 0.1746, 0.642], ["H", "2a", 0.4795, 0.0283, 0.4527], ["H", "2a", 0.5324, 0.4357, 0.4407], ["H", "2a", 0.8729, 0.0212, 0.7638], ["H", "2a", 0.9626, 0.323, 0.2893], ["Se", "2a", 0.3403, 0.1925, 0.8403], ["Se", "2a", 0.3632, 0.3165, 0.2855], ["Se", "2a", 0.6057, 0.3345, 0.0887], ["Se", "2a", 0.6316, 0.1811, 0.6388], ["O", "2a", 0.0712, 0.1382, 0.8599], ["O", "2a", 0.1279, 0.289, 0.3428], ["O", "2a", 0.2327, 0.4817, 0.2175], ["O", "2a", 0.2954, 0.1242, 0.728], ["O", "2a", 0.3888, 0.1133, 0.544], ["O", "2a", 0.4627, 0.4896, 0.53], ["O", "2a", 0.5583, 0.0259, 0.9089], ["O", "2a", 0.6056, 0.3964, 0.3894], ["O", "2a", 0.7118, 0.389, 0.2051], ["O", "2a", 0.7484, 0.012, 0.1983], ["O", "2a", 0.8789, 0.1916, 0.5839], ["O", "2a", 0.9058, 0.3395, 0.0632]], "relaxed_in": "r²SCAN", "starting_structure": "a calculated one from the Materials Cloud three-dimensional crystals database, as copied in the data set Massive Atomic Diversity"}, "ground_state": {"method": "r²SCAN", "program": "dft", "energy_above_hull_meV_per_atom": 51, "magnetic_order": "none"}, "notes_on_the_results": {"notes": ["Holes, whose edge lies at Γ: 3.53 mₑ along b, 10.7 at 8° from c and 56 at 8° from the normal to the bc plane, with a harmonic mean of 7.59. Within the layers the mass runs from 3.53 mₑ along b to 46.9 along a, with a harmonic mean of 6.56. Their density-of-states mass, with all bands and valleys, is 7.87 mₑ. At the edge's own wavevector, the next band lies 0.12 eV lower. Among the states within 0.1 eV of the edge, that vertical distance falls to zero.", "The remaining notes are on the crystal's structure and ground state.", "The crystal lies 51 meV per atom above another structure of this formula, one from the Materials Project in space group Pc too but with its atoms arranged differently.", "Another structure of this formula, one from the Materials Project in space group P2_1/c, lies 23 meV per atom below the crystal."]}, "run_times": {"this_property": ["r²SCAN single point with band energies, 5 runs (48 atoms, 16 k-points): from 34 s (bands at 33 k-points) to 5.6 min (bands at 320 k-points) on 16 vCPUs (Intel Xeon), summing to 19 min.", "BoltzTraP2, band interpolation and Boltzmann transport (48 atoms, 8 bands, 477 irreducible k-points): 3 s on 4 vCPUs (AMD EPYC).", "Together these used 5.0 vCPU-hours."]}}